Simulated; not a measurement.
{"formula": "NdSb", "space_group": "P4/mmm", "property": "relaxed structure and formation energy", "method": {"name": "r²SCAN+rVV10", "program": "our DFT code"}, "notes": ["A learned potential took the relaxation's first steps, and DFT finished it. No distortion of lower symmetry was looked for, except any that an order of spins or orbitals brings, so the crystal may be unstable against one.", "The values with spin–orbit coupling rest on a further run, with no atom moved. All the others leave it out. The coupling's change in the states at the Fermi level is from a coarse mesh of k-points, which in our tests left it up to 0.06 per eV per atom off.", "The hull is built from a list of measured and predicted phases of these elements, in the same method. Most of those were relaxed by a learned potential and then loosely by DFT, which in a few left the potential's cell as it was.", "The states at the Fermi level are averaged over about 0.1 eV.", "The formation energy is relative to double hcp Nd and rhombohedral Sb.", "Nd is calculated as trivalent, with its 4f electrons held in the core, so their moment and levels are left out. Its PAW file is pslibrary's, regenerated with an added f projector that was set by agreement with VASP.", "Holding 4f in the core leaves false steps in formation energy from one lanthanide to the next. The energy above the hull mostly cancels these steps. A frozen 4f shell overstates the lanthanides' contraction.", "Its values with spin–orbit coupling are our DFT code's without it, plus the changes that VASP finds in r²SCAN, since our DFT code can't add it with our PAW files that hold 4f electrons in the core."], "values": {"formation_energy_eV_per_atom": -1.12, "energy_above_hull_meV_per_atom": 327, "band_gap_eV": 0.0, "states_at_fermi_level_per_eV_per_atom": 0.3, "unenhanced_sommerfeld_coefficient_mJ_per_K2_per_mol_of_atoms": 0.71, "density_g_per_cm3": 7.74, "volume_Å3_per_atom": 28.55, "magnetic_order_without_4f_moments": "none", "formation_energy_with_spin_orbit_eV_per_atom": -1.117, "band_gap_with_spin_orbit_eV": 0.0, "states_at_fermi_level_with_spin_orbit_per_eV_per_atom": 0.3, "dimensions_of_bonding": 3, "is_polar": false, "nearest_neighbours_Å": {"Nd–Sb": 3.36}, "neighbours": {"Nd": "8 Sb at 3.36 Å and 2 Nd at 3.38 Å", "Sb": "8 Nd at 3.36 Å and 2 Sb at 3.38 Å"}, "lowest_mixture_of_other_formulas": [{"formula": "Nd4Sb3", "space_group": "I-43d", "share_of_atoms": 0.7, "formation_energy_eV_per_atom": -1.275, "structure_is_from": "the Materials Project"}, {"formula": "NdSb2", "space_group": "Cmce", "share_of_atoms": 0.3, "formation_energy_eV_per_atom": -0.974, "structure_is_from": "the Materials Project"}], "energy_above_that_mixture_meV_per_atom": 65}, "measured": ["Measured on NdSb (NaCl type, Fm-3m): formation enthalpy -58.8 kcal/mol, or -1.27 eV/atom.", "Measured on NdSb (NaCl type, Fm-3m): formation enthalpy -58.8 kcal/mol.", "Measured on NdSb (Fm-3m): volume 31.54 Å³/atom (diffraction).", "Measured on NdSb (Fm-3m): volume 31.82 Å³/atom (diffraction).", "Measured on NdSb (Fm-3m): volume 31.70 Å³/atom (diffraction)."], "structure": {"cell": {"a": 4.11, "c": 3.38}, "sites": [["Nd", "1a", 0, 0, 0], ["Sb", "1d", 0.5, 0.5, 0.5]], "relaxed_in": "r²SCAN+rVV10", "before_relaxation": {"source": "a calculated one from the Materials Project", "space_group": "P4/mmm", "cell": {"a": 4.109, "c": 3.451}, "sites": [["Nd", "1a", 0, 0, 0], ["Sb", "1d", 0.5, 0.5, 0.5]]}}, "notes_on_the_results": {"notes": ["The crystal lies 327 meV per atom above another structure of this formula, a measured one (COD 1537614) in space group Fm-3m. That structure has a formation energy of −1.447 eV per atom and 32.3 Å³ per atom, and is listed with 2 atoms in its primitive cell. On its own mesh of k-points, that structure's gap is zero in r²SCAN+rVV10.", "No lower state came from starting with parallel or opposed spins. The first, coarse run had moments, which died in the relaxation."], "on_the_method": {"known_error": "On compounds with a large volume per atom in our tests, it missed measured formation enthalpies by 0.06 eV per atom and volumes by 1.7% on average. Its competing phases and elements may have used any of our builds. Put on one zero, their energies agreed within 0.13 meV per atom in nine of ten, but about one magnetic run in fifty ended in another state."}}, "run_times": {"relaxation_and_ground_state": ["Our DFT code, r²SCAN+rVV10 single point, 10 runs: from 4 s (2 atoms, 900 k-points, light settings) to 10 s (4 atoms, 512 k-points, spin-polarised, light settings) on 4 vCPUs (AMD EPYC), summing to 65 s.", "Our DFT code, r²SCAN+rVV10 relaxation, 2 runs (2 atoms, 1,440 k-points, spin-polarised, 5 steps): 17 to 34 s each on 4 vCPUs.", "Our DFT code, r²SCAN+rVV10 relaxation (2 atoms, 3,718 k-points, 5 steps): 6 s on 16 vCPUs (AMD EPYC).", "Our DFT code, r²SCAN+rVV10 single point with band energies (2 atoms, 768 k-points, bands at 343 k-points): 7 s on 4 vCPUs (AMD EPYC)."]}}